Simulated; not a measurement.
{"formula": "Hf2Cu3Ga", "space_group": "Fmmm", "property": "orbital make-up of the electronic states", "method": {"name": "r²SCAN, with Löwdin's projections of the states", "program": "our DFT code", "known_error": "In our tests on 61 crystals, our DFT code and VASP agreed within 0.05 eV on a centre and 1 point on a share nine times in ten, but another choice of orbitals often changes a share by 10 to 60% of itself, and typically moves a centre by 0.1 eV, or by 0.3 for an early metal's d and 0.7 for a metal's p."}, "notes": ["Our DFT code projects the states on free atoms' orbitals, made orthogonal by Löwdin's method, and our own script averages over energy, so counts and shares are approximate.", "A shell's centre is the mean energy of the middle 80% of its filled states, over all its element's atoms, and its marks are the means around their 10% and 90% points. Its count includes its share of the bonds, so a formally empty shell has one too.", "Energies are from the Fermi level, and states are counted down to −12 eV, or −17 for Hf 5d, Ga 4s and Ga 4p. A shell may have gaps between its marks, so its centre is a mean and needn't be a level. Weight in a distant band can pull a mark far out, and the centre too.", "Densities of states are of both spins, and are converged to about 5%, except beside narrow peaks and in dips. Those at the Fermi level are averaged over about 0.1 eV, so beside a steep edge they take in its tail.", "The rest of the states lies in shells that aren't named, such as most elements' outer s, or in no orbital, as between the atoms. Most metals' empty p shells aren't projected on, so their neighbours' counts and shares take in part of that weight.", "These states are calculated without spin–orbit coupling, which would split Hf 5d."], "structure": {"cell": {"a": 6.04, "b": 8.428, "c": 14.607}, "sites": [["Hf", "8f", 0.25, 0.25, 0.25], ["Hf", "8g", 0.2441, 0, 0], ["Cu", "8i", 0, 0, 0.1661], ["Cu", "16m", 0, 0.2497, 0.417], ["Ga", "8i", 0, 0, 0.3336]], "relaxed_in": "r²SCAN", "starting_structure": "a calculated one from the Alexandria database"}, "values": {"filled_shells": {"Hf 5d": {"electrons_per_atom": 3.2, "centre_eV": -2.45, "lower_mark_eV": -5.6, "upper_mark_eV": -0.3}, "Cu 3d": {"electrons_per_atom": 9.6, "centre_eV": -3.44, "lower_mark_eV": -4.4, "upper_mark_eV": -2.4}, "Ga 4s": {"electrons_per_atom": 1.2, "centre_eV": -7.05, "lower_mark_eV": -9.0, "upper_mark_eV": -2.3}, "Ga 4p": {"electrons_per_atom": 2.8, "centre_eV": -2.99, "lower_mark_eV": -6.1, "upper_mark_eV": -0.5}}, "states_at_the_fermi_level_per_eV_per_atom": 0.69, "mean_states_per_eV_per_atom_in_ranges_from_the_fermi_level": {"−1.5 to 0 eV": 0.58, "−0.3 to 0 eV": 0.62, "0 to 0.3 eV": 0.69, "0 to 1.5 eV": 0.47}, "shares_at_the_fermi_level_percent": {"Hf 5d": 58, "Cu 3d": 13, "Ga 4p": 12, "Ga 4s": 1, "the rest": 16}, "states_at_the_fermi_level_per_eV_per_atom_of_its_element": {"Hf 5d": 1.21, "Cu 3d": 0.18, "Ga 4s": 0.027, "Ga 4p": 0.51}}, "ground_state": {"method": "r²SCAN", "program": "our DFT code", "energy_above_hull_meV_per_atom": 70, "magnetic_order": "none"}, "notes_on_the_results": {"notes": ["Within 1.5 eV of the Fermi level the density of states, per eV and atom and averaged over about 0.1 eV, is highest (0.71) at +0.05 eV. Within 1.5 eV of the Fermi level it is lowest (0.23) at +1.25 eV."]}, "run_times": {"this_property": ["Our DFT code, r²SCAN single point with density of states (12 atoms, 8×8×8 k-mesh, 14×14×14 k-mesh for the density of states): 88 s on 16 vCPUs (Intel Xeon)."]}}